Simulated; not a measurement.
{"material": "amorphous Ta₄₀Si₃₉Hf₂₁ oxide", "nominal_atomic_percent": {"Hf": 6.56, "O": 68.75, "Si": 12.19, "Ta": 12.5}, "how_its_cells_were_made": "The learned potential PET-MAD-S 1.6 cooled 6 melts of about 99 atoms (starting temperature 4300 to 4500 K) at 95 to 99 K/ps, with its pressure corrected to DFT's, to 45% of their starting temperature, and then to 300 K in a few ps. VASP, in r²SCAN+rVV10 without spin, then relaxed each glass's atoms and volume at 0 K. Springs kept the hot anions from pairing. So fast a quench leaves more disorder than a real glass has, and the composition may really crystallise or unmix.", "cells": 6, "density": {"method": "The volume that VASP's r²SCAN+rVV10 gave after the learned potential's quench.", "known_error": "It was 4% from the measured density (root mean square) in 45 oxide glasses and dense films.", "g_per_cm3": 5.62}, "thermal_conductivity": {"method": "Calculated by the harmonic theory of Allen and Feldman, in r²SCAN+rVV10 without spin, by our plane-wave PAW DFT code. That relaxed each cell's atoms again at its volume, to 0.003 eV/Å, and found its force constants by perturbation theory, at 500 eV and Γ. They were interpolated to 4×4×4 wavevectors, with the long-ranged forces of the Born charges. A mode's diffusivity sums its couplings to the others by the heat flux, and we gave that sum's delta function a Gaussian's standard deviation of 1.2 to 1.3 meV, which is four spacings of the lower half of the modes. The modes have Bose–Einstein statistics, and the structure is frozen at every temperature. Anharmonicity, the long free paths of sound waves, any electrons' heat and a film's interfaces are left out.", "known_error": "It usually reads low, and it failed its check on films. For about 55 bulk oxide glasses at room temperature, it gave a median 0.8 of the measured value, and 0.65 to 1.1 for eight in ten. About a quarter of those were measured as diffusivities, which we multiplied by our own heat capacities. For 19 oxide and nitride films the median was 0.8 too, but that range was 0.5 to 1.6, and it predicted the changes between one laboratory's films no better than assuming none. In–Zn and In–Ga–Zn oxides read 0.45 to 0.75, and no oxide of Hf or Zr could be checked. Other temperatures are nearly unchecked, and the cold values can be much lower still, as Si₃N₄'s was at 100 K.", "numerical_tests": "In tests on three to fourteen oxide cells each, other k-points, a higher cutoff or HSE06 moved the value at 300 K by under 2%. Twice the atoms moved Al₂O₃'s by 2%, and SiO₂'s by −1 ± 8%. VASP's force constants, with our own sum, agreed within 3% in two cells.", "cautions": ["Some of these results are doubtful; see the notes after them."], "at_300_k_w_per_m_k": 0.599, "its_standard_error_over_the_cells": 0.02, "by_cell_at_300_k_w_per_m_k": {"1": 0.541, "2": 0.531, "3": 0.661, "4": 0.659, "5": 0.599, "6": 0.606}, "thermal_diffusivity_at_300_k_mm2_per_s": 0.304, "by_temperature_w_per_m_k": {"100 K": 0.325, "150 K": 0.428, "200 K": 0.502, "250 K": 0.557, "300 K": 0.599, "400 K": 0.659, "500 K": 0.696, "600 K": 0.72}, "notes_on_the_results": {"cautions": ["In cells 3 and 5, some interpolated modes away from Γ are imaginary, and are left out."]}}, "minimum_thermal_conductivity": {"method": "Cahill and Pohl's formula, for comparison, with the speeds of sound from Voigt's averages of VASP's r²SCAN+rVV10 elastic constants. For those a learned potential proposed how the ions follow a strain.", "known_error": "For about 75 oxides and nitrides, the value at 300 K was a median 1.0 times the measured one, and 0.7 to 1.6 for eight in ten. Such cells' Young's moduli average about a fifth under the measured ones, so the speeds are probably a tenth low.", "longitudinal_and_transverse_speeds_km_per_s": [4.13, 2.32], "at_300_k_w_per_m_k": 0.77, "at_high_temperature_w_per_m_k": 0.83}, "thermodynamics": {"method": "Our harmonic sums over the same r²SCAN+rVV10 modes of our DFT code, at constant volume.", "known_error": "They weren't checked against measurements. They leave out anharmonicity, expansion, the glass transition and the configurational entropy.", "heat_capacity_j_per_g_k": {"100 K": 0.145, "150 K": 0.215, "200 K": 0.271, "250 K": 0.316, "300 K": 0.351, "400 K": 0.4, "500 K": 0.431, "600 K": 0.452}, "vibrational_entropy_at_300_k_j_per_k_and_mole_of_atoms": 18.3, "zero_point_energy_mev_per_atom": 83.0}, "vibrations": {"method": "Our sums over the same harmonic r²SCAN+rVV10 modes and Allen–Feldman diffusivities of our DFT code, with the cells pooled. A participation ratio is 1 where all atoms share a mode's energy equally.", "known_error": "They weren't checked against measurements. In four cells of various glasses, VASP's wavenumbers agreed within about 5 cm⁻¹ (root mean square). So small a cell describes the lowest band poorly, and overstates a localised mode's participation ratio.", "columns": ["per cent of the modes", "their mean diffusivity in mm²/s", "per cent of the conductivity at 300 K", "their mean participation ratio at Γ", "per cent of the infrared intensity at Γ, by the Born charges of every cell"], "by_wavenumber_per_cm": {"0 to 100": [9.8, 0.569, 26.5, 0.24, 0.4], "100 to 200": [15.4, 0.352, 25.0, 0.35, 2.3], "200 to 300": [14.3, 0.285, 17.4, 0.38, 6.7], "300 to 400": [13.6, 0.247, 12.8, 0.35, 10.1], "400 to 500": [10.6, 0.182, 6.5, 0.27, 9.5], "500 to 600": [8.5, 0.142, 3.3, 0.19, 9.2], "600 to 700": [6.5, 0.185, 2.7, 0.17, 13.5], "700 to 800": [5.1, 0.238, 2.2, 0.17, 11.8], "800 to 900": [3.9, 0.217, 1.2, 0.15, 9.0], "900 to 1000": [5.4, 0.221, 1.3, 0.16, 13.5], "1000 to 1100": [4.5, 0.229, 0.8, 0.13, 9.3], "1100 to 1200": [2.0, 0.199, 0.2, 0.07, 4.0], "1200 to 1300": [0.3, 0.071, 0.0, 0.02, 0.7]}}, "dielectric_response": {"method": "Perturbation theory in r²SCAN+rVV10 by our DFT code, on a shifted 2×2×2 mesh, with the ions' part from the harmonic modes at Γ. One soft mode can dominate that part in a cell, so these are medians over every cell.", "known_error": "These weren't themselves checked against measurements. In 356 oxide cells both constants were a median 2% above those of a method in VASP, whose static constant erred by about 25% against measured oxides. That one was 1.6 to 1.8 times too high for five of nine films with much La or Zr, and only 0.4 to 0.6 of the four highest measured constants, those of Nb₂O₅, SrTa₂O₆, LaLuO₃ and a bismuth borate.", "electronic_dielectric_constant": 3.28, "static_dielectric_constant": 10.4, "mean_born_charges_e": {"Hf": 4.75, "O": -2.13, "Si": 3.7, "Ta": 5.58}}, "run_times": ["r²SCAN+rVV10 relaxation, perturbation theory with a field and Allen–Feldman sums in our DFT code, 6 runs (96 to 103 atoms): 531 to 631 s each on 16 vCPUs (AMD EPYC)."]}